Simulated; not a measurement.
{"formula": "RuP3", "space_group": "P-1", "property": "surface energy and band edges", "of": {"face": "(0 0 1)", "terminations": ["P, with P at 0.17 Å and Ru at 0.38 Å beneath it as cut", "P, with P at 1.09 Å and P at 1.28 Å beneath it as cut"]}, "method": {"name": "r²SCAN on a slab", "program": "dft"}, "notes": ["The cut breaks 9.0 Ru–P (2.38 to 2.42 Å) and 6.0 P–P (2.20 to 2.21 Å) bonds per nm², for the two new faces together.", "The slab's two sides differ, so its energy and stress are their means, and any pair of numbers is in the order of the terminations.", "The slab is bare and stoichiometric. A learned potential (PET-OMat) chose its cut.", "The remaining notes are on the crystal's structure and ground state.", "The gap in r²SCAN is typically 20 to 30% too narrow, by our tests."], "caution": "Some of these results are doubtful; see the notes after them.", "values": {"mean_surface_energy_J_per_m2": null, "ionisation_energy_eV": null, "electron_affinity_eV": null}, "structure": {"cell": {"a": 5.895, "b": 5.953, "c": 8.118, "alpha": 68.66, "beta": 70.26, "gamma": 72.78}, "sites": [["Ru", "2i", 0.2232, 0.3664, 0.0437], ["Ru", "2i", 0.2726, 0.0699, 0.6278], ["P", "2i", 0.1604, 0.7815, 0.3424], ["P", "2i", 0.1774, 0.6619, 0.7658], ["P", "2i", 0.1825, 0.0519, 0.9409], ["P", "2i", 0.3068, 0.4713, 0.5521], ["P", "2i", 0.3297, 0.0814, 0.3195], ["P", "2i", 0.3476, 0.6832, 0.0855]], "relaxed_in": "r²SCAN", "starting_structure": "a calculated one from the Materials Project", "slab": {"atoms": 48, "thickness_A": 21.9, "surface_cell": {"a": 5.9, "b": 5.95, "gamma": 72.8}}}, "ground_state": {"method": "r²SCAN", "program": "dft", "energy_above_hull_meV_per_atom": 0, "magnetic_order": "none"}, "notes_on_the_results": {"notes": ["As cut, the slab has an electric field inside, from a polar cut or from charge that passes between its sides, and it wasn't relaxed. Another termination of this face needn't have one. Such a field tilts a slab's levels, and makes its energy depend on its thickness. So its figures are unreliable, and none is given as a value."], "on_the_method": {"known_error": "None applies, since it gives no value."}}, "run_times": {"this_property": ["The learned potential PET-OMat, first guess at the structure, which DFT may not use (16 atoms): 11 s on 4 vCPUs (AMD EPYC).", "The learned potential PET-OMat, screening and relaxations of candidate slabs, 3 runs (at most 128 atoms): from 77 s (1 face) to 9.9 min (15 faces) on 16 vCPUs (AMD EPYC), summing to 13 min.", "r²SCAN relaxation in a fixed cell, 8 runs (cell with vacuum): from 13 s (32 atoms, 6 k-points, 5 steps) to 1.7 min (48 atoms, 35 k-points, 7 steps) on 16 vCPUs (AMD EPYC), summing to 6.1 min.", "r²SCAN single point, 24 runs: from 9 s (32 atoms, 32 k-points) to 6.0 min (96 atoms, 50 k-points, cell with vacuum) on 16 vCPUs (AMD EPYC), summing to 29 min.", "r²SCAN single point, 3 runs: from 12 s (16 atoms, 4×4×4 k-mesh) to 21 s (32 atoms, 9 k-points, cell with vacuum) on 4 vCPUs (AMD EPYC), summing to 45 s.", "HSE06 single point with band energies (16 atoms, 75 k-points, bands at 5 k-points): 38 s on 16 vCPUs (AMD EPYC).", "r²SCAN single point with band energies, 2 runs (16 atoms, bands at 1 k-point): 10 s (36 k-points) and 15 s (75 k-points) on 4 vCPUs (AMD EPYC).", "r²SCAN single point with band energies (48 atoms, 25 k-points, bands at 38 k-points, cell with vacuum): 57 s on 16 vCPUs (AMD EPYC).", "HSE06 single point, 3 runs (32 atoms, cell with vacuum): from 6.5 min (9 k-points) to 20 min (12 k-points) on 16 vCPUs (AMD EPYC), summing to 37 min.", "Together these used 23 vCPU-hours.", "These runs were for 6 cuts of its faces together."]}}